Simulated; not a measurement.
{"formula": "SrFeCoP2", "space_group": "I-4m2", "property": "Bader charges", "method": {"name": "r²SCAN, with Bader's analysis of the density", "program": "our DFT code", "known_error": "In our tests on over 100 crystals, our DFT code's and VASP's mean charges of an element differed by 0.01 e in the median, and by about 0.3 e at most, in perchlorates, where our DFT code's match a calculation with all the electrons."}, "notes": ["A Bader charge is not an oxidation state: in a salt it's usually smaller, and in an alloy it also counts how the atoms share the space.", "Our own script averages the atoms' charges, and gives any maximum of the density on a bond between two like atoms of a non-metal or metalloid to those atoms.", "Electrons between the atoms, as in an electride, count as an atom's unless the density has a maximum there.", "The remaining notes are on the crystal's structure and ground state.", "r²SCAN puts the magnetic metals Cr, Fe and Co too low in energy beside many of their compounds, so one that has been made can seem unstable, most of all where that element is among its competing phases."], "structure": {"cell": {"a": 3.724, "c": 11.764}, "sites": [["Sr", "2a", 0, 0, 0], ["Fe", "2c", 0, 0.5, 0.25], ["Co", "2d", 0, 0.5, 0.75], ["P", "4e", 0, 0, 0.3469]], "relaxed_in": "r²SCAN", "starting_structure": "a calculated one from the Open Quantum Materials Database"}, "values": {"mean_charges_e": {"Sr": 1.42, "Fe": 0.26, "Co": 0.07, "P": -0.87}, "mean_basin_volumes_Å3": {"Sr": 17.9, "Fe": 11.4, "Co": 11.7, "P": 20.3}}, "ground_state": {"method": "r²SCAN", "program": "our DFT code", "energy_above_hull_meV_per_atom": 15, "magnetic_order": "none"}, "run_times": {"this_property": ["Our DFT code, r²SCAN single point with Bader charges (5 atoms, 1,125 k-points): 25 s on 4 vCPUs (AMD EPYC)."]}}